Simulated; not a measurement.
{"formula": "Sn2SbTe4", "space_group": "Cmmm", "property": "relaxed structure and formation energy", "method": {"name": "r²SCAN+rVV10", "program": "dft"}, "notes": ["A learned potential took the relaxation's first steps, and DFT finished it. No distortion of lower symmetry was looked for, except any that an order of spins or orbitals brings, so the crystal may be unstable against one.", "The values with spin–orbit coupling rest on a further run, with no atom moved. All the others leave it out.", "The hull is built from a list of measured and predicted phases of these elements, in the same method. Most of those were relaxed by a learned potential and then loosely by DFT, which in a few left the potential's cell as it was.", "The states at the Fermi level are averaged over about 0.1 eV.", "A label such as Te1 counts that element's sites, in the structure's order.", "The formation energy is relative to grey Sn, rhombohedral Sb and trigonal Te.", "Our list of phases has no other structure of this formula, so none was compared."], "structure": {"cell": {"a": 8.859, "b": 12.133, "c": 4.299}, "sites": [["Sn", "4e", 0.25, 0.25, 0], ["Sb", "2c", 0.5, 0, 0.5], ["Te", "4g", 0.249, 0, 0], ["Te", "4j", 0, 0.2445, 0.5]], "relaxed_in": "r²SCAN+rVV10", "before_relaxation": {"source": "a calculated one from the Alexandria database", "space_group": "Cmmm", "cell": {"a": 8.97, "b": 12.309, "c": 4.372}, "sites": [["Sn", "4e", 0.25, 0.25, 0], ["Sb", "2c", 0.5, 0, 0.5], ["Te", "4g", 0.2535, 0, 0], ["Te", "4j", 0, 0.247, 0.5]]}}, "values": {"formation_energy_eV_per_atom": -0.18, "energy_above_hull_meV_per_atom": 34, "cohesive_energy_eV_per_atom": 3.0, "band_gap_eV": 0.0, "states_at_fermi_level_per_eV_per_atom": 0.54, "unenhanced_sommerfeld_coefficient_mJ_per_K2_per_mol_of_atoms": 1.28, "density_g_per_cm3": 6.25, "volume_Å3_per_atom": 33.0, "magnetic_order": "none", "formation_energy_with_spin_orbit_eV_per_atom": -0.172, "band_gap_with_spin_orbit_eV": 0.0, "states_at_fermi_level_with_spin_orbit_per_eV_per_atom": 0.53, "dimensions_of_bonding": 3, "is_polar": false, "nearest_neighbours_Å": {"Sn–Te": 3.03, "Sb–Te": 3.09}, "neighbours": {"Sn": "6 Te (2 at 3.03 and 4 at 3.09 Å) [SnTe₆ octahedron]", "Sb": "6 Te (4 at 3.09 and 2 at 3.10 Å) [SbTe₆ octahedron]", "Te1": "2 Sn at 3.03 Å and 2 Sb at 3.09 Å", "Te2": "4 Sn at 3.09 Å and 1 Sb at 3.10 Å"}, "lowest_mixture_of_other_formulas": [{"formula": "Sn4Te5", "space_group": "P-3m1", "share_of_atoms": 0.429, "formation_energy_eV_per_atom": -0.26, "structure_is_by_analogy": true}, {"formula": "SnSb6Te10", "space_group": "R-3m", "share_of_atoms": 0.405, "formation_energy_eV_per_atom": -0.151, "structure_is_by_analogy": true}, {"formula": "Sn3Te4", "space_group": "R-3m", "share_of_atoms": 0.167, "formation_energy_eV_per_atom": -0.252, "structure_is_from": "Alexandria"}], "energy_above_that_mixture_meV_per_atom": 34}, "notes_on_the_results": {"notes": ["Through its 6 Te, Sn shares edges with 4 Sn and 4 Sb, and corners with 6 Sn (Sn–Te–Sn 178 to 180°). Through its 6 Te, Sb shares edges with 8 Sn and 2 Sb.", "No lower state came from starting with parallel or opposed spins."], "on_the_method": {"known_error": "On compounds with a large volume per atom in our tests, it missed measured formation enthalpies by 0.06 eV per atom and volumes by 1.7% on average. Its competing phases and elements may have used any of our builds. Put on one zero, their energies agreed within 0.13 meV per atom in nine of ten, but about one magnetic run in fifty ended in another state."}}, "run_times": {"relaxation_and_ground_state": ["The learned potential PET-MAD, first guess at the structure, which DFT may not use (7 atoms): 16 s on 4 vCPUs (Intel Xeon).", "r²SCAN+rVV10 single point, 5 runs (7 atoms): from 10 s (128 k-points, light settings) to 17 s (128 k-points, spin-polarised, light settings) on 4 vCPUs (AMD EPYC), summing to 72 s.", "r²SCAN+rVV10 single point, 5 runs (spin-polarised, light settings): from 8 s (7 atoms, 128 k-points) to 11 s (14 atoms, 64 k-points) on 16 vCPUs (AMD EPYC), summing to 48 s.", "r²SCAN+rVV10 relaxation, 2 runs (7 atoms, 5 steps): 9 s (150 k-points) and 16 s (384 k-points) on 16 vCPUs (AMD EPYC).", "r²SCAN+rVV10 single point with band energies (7 atoms, 224 k-points, bands at 183 k-points): 11 s on 16 vCPUs (AMD EPYC).", "r²SCAN+rVV10 single point with density of states (7 atoms, 105 k-points, 840-point k-mesh for the density of states): 8 s on 16 vCPUs (AMD EPYC).", "r²SCAN+rVV10+SOC single point with density of states (7 atoms, 105 k-points, 840-point k-mesh for the density of states): 26 s on 16 vCPUs (AMD EPYC).", "Together these used 37 vCPU-minutes."]}}